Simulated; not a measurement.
{"formula": "Cu12Al3Si", "space_group": "P4/mmm", "property": "electric field gradients and quadrupole couplings", "method": {"name": "r²SCAN", "program": "dft", "known_error": "In our tests on 74 crystals, 83 quadrupole couplings of various elements lay typically 10% from the measured ones, and within 25% four times in five, though small ones can be far off."}, "notes": ["The gradients are for atoms at rest. Vzz is the tensor's principal value of largest size. A coupling is the size of eQVzz/h, for the isotope's tabulated quadrupole moment Q (Stone, IAEA, INDC(NDS)-0833, 2021). A site's number counts its element's sites in the structure's order."], "caution": "Some of these results are doubtful; see the notes after them.", "structure": {"cell": {"a": 3.631, "c": 14.506}, "sites": [["Cu", "1a", 0, 0, 0], ["Cu", "1b", 0, 0, 0.5], ["Cu", "2g", 0, 0, 0.2528], ["Cu", "4i", 0, 0.5, 0.1261], ["Cu", "4i", 0, 0.5, 0.3789], ["Al", "1c", 0.5, 0.5, 0], ["Al", "2h", 0.5, 0.5, 0.2516], ["Si", "1d", 0.5, 0.5, 0.5]], "relaxed_in": "r²SCAN", "starting_structure": "a calculated one from the Alexandria database"}, "values": {"sites": {"Cu1": {"Vzz_1e21_V_per_m2": -2.63, "asymmetry": 0.0, "Vzz_axis": "along c", "isotope": "63Cu", "quadrupole_coupling_size_MHz": 14.0, "highest_NQR_line_MHz": 7.0}, "Cu2": {"Vzz_1e21_V_per_m2": -2.73, "asymmetry": 0.0, "Vzz_axis": "along c", "isotope": "63Cu", "quadrupole_coupling_size_MHz": 14.5, "highest_NQR_line_MHz": 7.25}, "Cu3": {"Vzz_1e21_V_per_m2": -2.71, "asymmetry": 0.0, "Vzz_axis": "along c", "isotope": "63Cu", "quadrupole_coupling_size_MHz": 14.4, "highest_NQR_line_MHz": 7.2}, "Cu4": {"Vzz_1e21_V_per_m2": -2.3, "asymmetry": 0.09, "Vzz_axis": "at right angles to c", "isotope": "63Cu", "quadrupole_coupling_size_MHz": 12.2, "highest_NQR_line_MHz": 6.12}, "Cu5": {"Vzz_1e21_V_per_m2": -2.96, "asymmetry": 0.05, "Vzz_axis": "at right angles to c", "isotope": "63Cu", "quadrupole_coupling_size_MHz": 15.7, "highest_NQR_line_MHz": 7.87}, "Al1": {"Vzz_1e21_V_per_m2": -0.12, "asymmetry": 0.0, "isotope": "27Al", "quadrupole_coupling_size_MHz": 0.416, "highest_NQR_line_MHz": 0.125}, "Al2": {"Vzz_1e21_V_per_m2": null}, "Si": {"Vzz_1e21_V_per_m2": null}}}, "ground_state": {"method": "r²SCAN", "program": "dft", "energy_above_hull_meV_per_atom": 16, "magnetic_order": "none"}, "notes_on_the_results": {"notes": ["In 10²¹ V/m², Vzz comes out as +0.11 (asymmetry 0.00) at Al2 and +0.03 (asymmetry 0.00) at Si. That isn't given as a value, since it changes much with the k-points.", "At Cu4, a coarser mesh of k-points changes the gradient by 7%.", "By Löwdin's projections, Cu2's d orbitals hold 9.73 electrons, and dxy + dx²−y² − (dxz + dyz)/2 − dz² is −0.05, with z along the axis of Vzz; Cu3's d orbitals hold 9.75 electrons, and dxy + dx²−y² − (dxz + dyz)/2 − dz² is −0.04, with z along the axis of Vzz; Cu5's d orbitals hold 9.74 electrons, and dxy + dx²−y² − (dxz + dyz)/2 − dz² is −0.05, with z along the axis of Vzz. These counts move charge from anions to cations, so they compare only between sites with like neighbours, and to about 0.03 electron. A positive imbalance makes Vzz more positive, but uneven p orbitals, which aren't counted, often outweigh it.", "At Al1, a coarser mesh of k-points may change the gradient by up to a quarter, or by 0.04 × 10²¹ V/m² where it is small."]}, "run_times": {"this_property": ["r²SCAN single point with electric field gradients (16 atoms, 972 k-points): 24 s on 16 vCPUs (Intel Xeon).", "r²SCAN single point with electric field gradients (16 atoms, 484 k-points): 33 s on 4 vCPUs (AMD EPYC).", "r²SCAN single point (16 atoms, 1,176 k-points): 30 s on 16 vCPUs (AMD EPYC).", "Together these used 17 vCPU-minutes."]}}